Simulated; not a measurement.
{"formula": "MgBeSn2As4", "space_group": "I-4", "property": "point defect", "of": {"defect": "C on As's site"}, "method": {"name": "HSE06 supercell at one k-point, with the atoms held where r²SCAN+rVV10 left them after a search in PBEsol, and corrected for its size", "program": "VASP 6.6.1, with our DFT code for the band gap and the permittivities, and pydefect 0.10.1 for the correction"}, "notes": ["Charges from +1 to −1 were calculated, in a supercell of 48 atoms whose images lie 10.9 Å apart. There, at one mean-value k-point, away from Γ, VASP relaxed ten defect structures with PBEsol, and then, with r²SCAN+rVV10, the best at each charge that the defect held. A relaxation stops, often at its first step in the second functional, once it is predicted to gain under 4 meV more in the first or 8 meV in the second, and that gain is counted. One that runs out of steps may have up to 50 meV left. The size correction (after Kumagai and Oba) uses a static permittivity of 13.0 to 13.3 by axis.", "Only the nearest neighbours are listed, so longer bonds may be left out.", "A shallow level's depth isn't the hybrid's own, since the model takes its mass and permittivity from the study in r²SCAN.", "The remaining notes are on the crystal's structure and ground state.", "With spin–orbit coupling a gap in r²SCAN+rVV10 is usually too narrow, so it needn't be nearer the real one than the gap without."], "caution": "Some of these results are doubtful; see the notes after them.", "values": {"host_band_gap_eV": 1.27, "stable_charges": [0, -1], "transition_levels": [{"charges": "0/-1", "above_valence_band_eV": 0.04, "below_conduction_band_eV": 1.23, "kind": "shallow acceptor"}]}, "structure": {"cell": {"a": 5.787, "c": 11.729}, "sites": [["Mg", "2a", 0, 0, 0], ["Be", "2c", 0, 0.5, 0.25], ["Sn", "2b", 0, 0, 0.5], ["Sn", "2d", 0, 0.5, 0.75], ["As", "8g", 0.2217, 0.273, 0.1341]], "relaxed_in": "r²SCAN+rVV10", "starting_structure": "a calculated one from the Open Quantum Materials Database"}, "ground_state": {"method": "r²SCAN+rVV10", "program": "our DFT code", "energy_above_hull_meV_per_atom": 23, "magnetic_order": "none"}, "notes_on_the_results": {"notes": ["VASP then ran HSE06 on two of the defect's structures and on the perfect cell, with the atoms held. Those are the states that were stable in r²SCAN or might become so, and the hybrid hasn't tested any other charge. The valence-band top is the perfect cell's highest level, moved by r²SCAN's step from its k-point to the true top, and the gap of 1.3 eV is HSE06's by our DFT code. These values leave out spin–orbit coupling, which narrows the ground state's gap by 0.10 eV.", "As the Fermi level rises through the gap, the defect's charge goes from 0 to −1. (0/−1) is shallow: no deeper state of its hole was found, and a hydrogen-like model with a calculated band mass of 0.46 free-electron masses binds it by roughly 0.036 eV. No positive state was found to be stable in the gap.", "Counting from the valence-band top, the study from r²SCAN+rVV10's energies, in the same gap, has (0/−1) shallow, about 0.036 eV from the valence-band top by a hydrogen-like model.", "At a charge of −1, it has 1 Be at 1.79 Å, 1 Mg at 2.18 Å and 2 Sn at 2.19 Å, where As had 1 Be at 2.28 Å, 1 Mg at 2.57 Å and 2 Sn at 2.61 to 2.63 Å.", "In HSE06 some of the charge is in a band at a charge of 0, so that state is left out.", "These further numbers aren't settled. A state at a charge of 0 isn't counted, since some of the charge is in a band. If it is counted, then by HSE06's own states, at 0 and −1, (0/−1) lies 0.02 eV inside the valence band. The energy of so spread a hole depends on the cell. At its one k-point, the perfect crystal's highest filled level lies 0.37 eV below the valence-band top, and the hole gains up to 0.11 eV by exchange with itself.", "The remaining notes are on the crystal's structure and ground state.", "At its size, the gap in r²SCAN+rVV10 is typically 20 to 40% too narrow, by our tests, and can be under half the real one."], "on_the_method": {"known_error": "Only two deep acceptors' levels were checked, which were 0.06 and 0.13 eV deeper than measured."}}, "run_times": {"this_property": ["Our DFT code, r²SCAN single point, 2 runs (8 atoms): 7 s (200 k-points) and 8 s (4×4×4 k-mesh) on 4 vCPUs.", "Our DFT code, r²SCAN single point with band energies, 2 runs (8 atoms, 128 k-points): 10 s (bands at 8 k-points) and 16 s (bands at 97 k-points) on 4 vCPUs.", "Our DFT code, HSE06 single point with band energies (8 atoms, 75 k-points, bands at 2 k-points): 49 s on 16 vCPUs (AMD EPYC).", "Our DFT code, r²SCAN single point with band energies (8 atoms, 5×5×5 k-mesh, bands at 4 k-points): 8 s on 4 vCPUs (Intel Xeon 6975P-C).", "Our DFT code, r²SCAN DFPT Γ-point phonons, permittivity and Born charges with their ground state (8 atoms, 128 k-points, 9×9×9 k-mesh for the density and further k-points of its own for the field's response): 9.2 min on 4 vCPUs (Intel Xeon Platinum 8259CL).", "pydefect, finite-size charge corrections, 10 runs: 2 to 3 s each on 4 vCPUs (AMD EPYC), summing to 25 s.", "Its runs, timed or not, include those on the perfect crystal, and the semilocal search for the defect's structures."]}}